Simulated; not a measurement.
{"material": "amorphous Al₀.₆Y₀.₄O₁.₅ on GaN", "family": "amorphous insulators on GaN and silicon carbide", "design": {"channel": "GaN", "host": "Al", "guest": "Y", "share": 0.4, "nitrogen": 0}, "what": "one cell of amorphous Al₀.₆Y₀.₄O₁.₅", "formula": "Al26Y18O66", "method": "Quenched from the melt with the learned potential PET-MAD, which also gave the vibrations, and relaxed with its cell in r²SCAN (our DFT code). The gap with vibrations is from one snapshot, so its difference from the gap at rest is noisy. A gap is at Γ. It passes over one filled level for every 20 anions, and up to as many empty ones that are spread over fewer than ten atoms. The optical permittivity is from r²SCAN in VASP.", "check_against_measurements": {"summary": "Barriers for holes were compared with 18 photoemission values from three groups, mostly of simple oxides on GaN. A change of insulator within one group's values was 0.63 eV off, against 1.03 eV for predicting no change, but among the metal oxides alone it was hardly better than predicting no change. Barriers for electrons failed the same check (1.6 eV off, no better than no change), and oxynitrides, the interface's own dipole and the other properties are unchecked.", "properties": {"barrier for holes": {"bar": "missed, with an error in a change of 0.63 eV, where 0.5 was allowed and predicting no change gives 1.03", "least_change_taken_as_resolved": "0.65 eV"}}, "failed": {"barrier for electrons": "an error in a change of 1.63 eV, against a bar of 0.50 and 1.60 for predicting no change"}}, "known_limit": "Against 12 measured cases on GaN and SiC, ten of this method's conduction edges were within about 0.8 eV, as often high as low. MgO's was about 3 eV too low, and that of an oxide of Al and Ti 1.5 eV too high. So a change in the barrier for electrons between insulators was no better than predicting none.", "caveats": ["By our own rule, a cell is partly crystallised if its cations' strongest Bragg peak is over half a perfect crystal's. Glassy ones have 0.15 to 0.4 of it, and some lie between.", "The hybrid's gaps of these glasses can miss those of real films by about 2 eV either way. Silica's is 9.9 eV against a measured 8.9 (Afanas'ev and Stesmans, 2000), and MgO's barriers on GaN are 2.3 eV for holes and 0.1 for electrons, against a measured 1.2 and 2.8 (Supardan and colleagues, 2019)."], "quench_ps": 13.8, "partly_crystallised": false, "density_g_cm3": 3.962, "optical_permittivity_zz": 3.186, "gap_ev": {"r2scan": 4.565, "hse06": 5.592, "dielectric_dependent_pbe0": 6.947, "dielectric_dependent_pbe0_with_vibrations": 6.558}, "cations": {"Al": {"anions_around": 4.346, "median_bond_angstrom": 1.78}, "Y": {"anions_around": 6.611, "median_bond_angstrom": 2.327}}, "largest_force_left_ev_angstrom": 0.051, "structure_from_learned_potential": {"lattice_angstrom": [[11.234, 0.0, 0.0], [0.0, 11.234, 0.0], [0.0, 0.0, 11.234]], "sites_fractional": [["Al", 0.1924, 0.4572, 0.2158], ["O", 0.6954, 0.8582, 0.7883], ["O", 0.4293, 0.0744, 0.9508], ["Y", 0.1031, 0.2986, 0.4541], ["O", 0.1639, 0.5429, 0.7417], ["Y", 0.5878, 0.6887, 0.7397], ["O", 0.0577, 0.3498, 0.6511], ["O", 0.79, 0.636, 0.3951], ["Y", 0.9782, 0.5668, 0.6642], ["O", 0.5749, 0.8186, 0.0924], ["O", 0.7965, 0.6648, 0.6835], ["O", 0.408, 0.6032, 0.6805], ["O", 0.9135, 0.017, 0.6617], ["Y", 0.6583, 0.2498, 0.502], ["O", 0.8197, 0.8377, 0.4847], ["Al", 0.8434, 0.7844, 0.3348], ["Y", 0.9326, 0.3147, 0.8095], ["Y", 0.3452, 0.1308, 0.3542], ["Y", 0.7659, 0.0426, 0.7867], ["O", 0.5863, 0.4846, 0.7733], ["Al", 0.4137, 0.4455, 0.0491], ["O", 0.4804, 0.1169, 0.517], ["O", 0.0695, 0.3612, 0.2076], ["Y", 0.8935, 0.435, 0.2916], ["O", 0.1391, 0.1425, 0.3225], ["Al", 0.3672, 0.8701, 0.2205], ["O", 0.9943, 0.7784, 0.2946], ["Al", 0.18, 0.3816, 0.7451], ["O", 0.1925, 0.9402, 0.8839], ["Y", 0.7824, 0.5288, 0.0193], ["O", 0.4419, 0.7386, 0.2608], ["O", 0.9365, 0.5107, 0.8639], ["Y", 0.0908, 0.9571, 0.3486], ["Al", 0.3903, 0.7278, 0.9825], ["Al", 0.3926, 0.2249, 0.6088], ["O", 0.5661, 0.9063, 0.3981], ["Al", 0.8418, 0.9878, 0.5288], ["Al", 0.86, 0.1506, 0.3092], ["O", 0.7076, 0.9899, 0.9991], ["O", 0.7403, 0.7061, 0.9342], ["O", 0.7528, 0.3576, 0.1522], ["O", 0.6174, 0.2018, 0.832], ["Al", 0.7592, 0.7055, 0.5384], ["O", 0.502, 0.5469, 0.392], ["O", 0.7006, 0.4042, 0.3693], ["Al", 0.1271, 0.6069, 0.4152], ["Al", 0.4546, 0.4517, 0.6922], ["O", 0.7739, 0.3106, 0.6702], ["O", 0.4758, 0.8824, 0.6281], ["O", 0.8866, 0.1521, 0.9012], ["Al", 0.5558, 0.9818, 0.5351], ["Al", 0.6181, 0.3015, 0.2391], ["O", 0.3081, 0.1962, 0.1569], ["Al", 0.0329, 0.682, 0.1781], ["O", 0.1213, 0.3501, 0.8864], ["O", 0.05, 0.6884, 0.531], ["Al", 0.5457, 0.6809, 0.1577], ["O", 0.2824, 0.9206, 0.3409], ["O", 0.2758, 0.4177, 0.3413], ["O", 0.7577, 0.3696, 0.9092], ["O", 0.3867, 0.1394, 0.7404], ["Y", 0.7417, 0.209, 0.023], ["Al", 0.431, 0.4214, 0.3287], ["O", 0.0958, 0.9802, 0.1192], ["O", 0.6097, 0.684, 0.5479], ["O", 0.3252, 0.3633, 0.7004], ["Y", 0.8983, 0.9505, 0.0649], ["O", 0.5755, 0.1842, 0.1298], ["Al", 0.1733, 0.7852, 0.5504], ["Al", 0.8405, 0.7651, 0.8169], ["O", 0.2761, 0.665, 0.8996], ["O", 0.9149, 0.2703, 0.3889], ["O", 0.6692, 0.6003, 0.2002], ["O", 0.7027, 0.1594, 0.3187], ["O", 0.4863, 0.8042, 0.8806], ["Al", 0.6678, 0.3476, 0.7798], ["O", 0.8949, 0.1289, 0.1568], ["Al", 0.168, 0.8759, 0.0241], ["Al", 0.6537, 0.551, 0.3496], ["O", 0.4407, 0.0069, 0.199], ["Al", 0.4614, 0.2028, 0.8653], ["O", 0.9068, 0.0289, 0.3943], ["Al", 0.4322, 0.1265, 0.0958], ["O", 0.2595, 0.4745, 0.0773], ["O", 0.1442, 0.6038, 0.2563], ["O", 0.1124, 0.925, 0.5397], ["O", 0.2399, 0.7947, 0.6913], ["Y", 0.1103, 0.5497, 0.9458], ["O", 0.4993, 0.2815, 0.3565], ["O", 0.4688, 0.6034, 0.0394], ["Y", 0.1173, 0.1868, 0.1344], ["O", 0.5192, 0.3308, 0.6127], ["O", 0.6995, 0.0457, 0.5733], ["O", 0.4942, 0.4141, 0.1816], ["O", 0.9033, 0.9033, 0.8787], ["Y", 0.0561, 0.9108, 0.7456], ["O", 0.034, 0.4829, 0.4353], ["O", 0.4372, 0.338, 0.9391], ["Al", 0.6416, 0.8463, 0.9517], ["O", 0.7915, 0.8681, 0.2163], ["O", 0.3096, 0.828, 0.0783], ["Al", 0.2752, 0.653, 0.7457], ["O", 0.2713, 0.2201, 0.5116], ["O", 0.0738, 0.749, 0.0447], ["O", 0.9928, 0.7311, 0.7713], ["Y", 0.6318, 0.9813, 0.227], ["O", 0.2579, 0.6859, 0.4627], ["Y", 0.3718, 0.9503, 0.7903], ["Y", 0.4485, 0.7391, 0.457], ["O", 0.9355, 0.5682, 0.1335]]}, "structure_after_r2scan": {"lattice_angstrom": [[11.279, -0.15, 0.016], [-0.15, 11.11, -0.253], [0.016, -0.253, 11.238]], "sites_fractional": [["Al", 0.1881, 0.4581, 0.2141], ["O", 0.7021, 0.8544, 0.7892], ["O", 0.4317, 0.0714, 0.9523], ["Y", 0.1029, 0.3023, 0.4509], ["O", 0.1694, 0.5452, 0.7339], ["Y", 0.5943, 0.6937, 0.7227], ["O", 0.0559, 0.3468, 0.6456], ["O", 0.8201, 0.612, 0.4048], ["Y", 0.9886, 0.5705, 0.6559], ["O", 0.5631, 0.8126, 0.0872], ["O", 0.8042, 0.6686, 0.6804], ["O", 0.4158, 0.6017, 0.6702], ["O", 0.9038, 0.995, 0.6554], ["Y", 0.6568, 0.2482, 0.5007], ["O", 0.8033, 0.8343, 0.4619], ["Al", 0.8125, 0.7602, 0.3091], ["Y", 0.9296, 0.3196, 0.8025], ["Y", 0.3358, 0.1265, 0.356], ["Y", 0.7658, 0.0419, 0.7842], ["O", 0.5927, 0.4926, 0.7739], ["Al", 0.417, 0.446, 0.0532], ["O", 0.4718, 0.1105, 0.5179], ["O", 0.0635, 0.362, 0.2022], ["Y", 0.8861, 0.4412, 0.2941], ["O", 0.1318, 0.1395, 0.3237], ["Al", 0.3593, 0.8677, 0.2221], ["O", 0.9718, 0.784, 0.2805], ["Al", 0.1802, 0.381, 0.7359], ["O", 0.1955, 0.9382, 0.8884], ["Y", 0.7943, 0.5339, 0.0], ["O", 0.4262, 0.7345, 0.2607], ["O", 0.9416, 0.5172, 0.8645], ["Y", 0.0782, 0.9526, 0.3571], ["Al", 0.4102, 0.7291, 0.9883], ["Al", 0.3893, 0.2197, 0.6142], ["O", 0.5571, 0.9036, 0.3924], ["Al", 0.8299, 0.9822, 0.5209], ["Al", 0.859, 0.1535, 0.3107], ["O", 0.7063, 0.9914, 0.0012], ["O", 0.755, 0.7172, 0.9417], ["O", 0.7477, 0.3659, 0.153], ["O", 0.617, 0.1957, 0.83], ["Al", 0.7834, 0.7011, 0.5328], ["O", 0.4895, 0.5404, 0.3993], ["O", 0.6889, 0.4064, 0.3725], ["Al", 0.127, 0.6141, 0.4176], ["Al", 0.4587, 0.4517, 0.6977], ["O", 0.7717, 0.3093, 0.6651], ["O", 0.4896, 0.8692, 0.6259], ["O", 0.8843, 0.1604, 0.8941], ["Al", 0.5517, 0.9795, 0.5319], ["Al", 0.6143, 0.309, 0.2409], ["O", 0.3043, 0.192, 0.1575], ["Al", 0.0289, 0.6813, 0.1772], ["O", 0.1217, 0.3545, 0.8763], ["O", 0.0516, 0.7077, 0.5277], ["Al", 0.5453, 0.6848, 0.1734], ["O", 0.2675, 0.9213, 0.3352], ["O", 0.2677, 0.4128, 0.3368], ["O", 0.7554, 0.3688, 0.9028], ["O", 0.3828, 0.1335, 0.743], ["Y", 0.7413, 0.2113, 0.0221], ["Al", 0.4225, 0.4141, 0.329], ["O", 0.0906, 0.9724, 0.1191], ["O", 0.6312, 0.6619, 0.5245], ["O", 0.3276, 0.3638, 0.7031], ["Y", 0.894, 0.945, 0.0711], ["O", 0.574, 0.1854, 0.1303], ["Al", 0.1836, 0.7974, 0.553], ["Al", 0.8482, 0.7704, 0.8166], ["O", 0.2982, 0.6577, 0.8964], ["O", 0.9117, 0.2801, 0.3896], ["O", 0.6691, 0.6545, 0.2603], ["O", 0.7023, 0.1598, 0.3185], ["O", 0.4963, 0.8014, 0.8753], ["Al", 0.662, 0.3444, 0.7735], ["O", 0.8947, 0.1302, 0.1576], ["Al", 0.1696, 0.87, 0.024], ["Al", 0.648, 0.5584, 0.3893], ["O", 0.4363, 0.0061, 0.2018], ["Al", 0.4628, 0.1988, 0.8675], ["O", 0.9038, 0.0379, 0.3992], ["Al", 0.4299, 0.1237, 0.0998], ["O", 0.2632, 0.4763, 0.0799], ["O", 0.1352, 0.6054, 0.2592], ["O", 0.1299, 0.9402, 0.549], ["O", 0.249, 0.7956, 0.6943], ["Y", 0.1275, 0.5491, 0.941], ["O", 0.4919, 0.2769, 0.3559], ["O", 0.4811, 0.5993, 0.0471], ["Y", 0.1132, 0.1792, 0.1382], ["O", 0.5254, 0.3216, 0.6303], ["O", 0.6942, 0.0471, 0.5703], ["O", 0.4939, 0.4157, 0.1859], ["O", 0.9092, 0.9116, 0.8807], ["Y", 0.0582, 0.9198, 0.747], ["O", 0.0419, 0.4883, 0.4505], ["O", 0.4418, 0.339, 0.9385], ["Al", 0.6446, 0.8447, 0.952], ["O", 0.7777, 0.8707, 0.2084], ["O", 0.3117, 0.827, 0.0746], ["Al", 0.2866, 0.6533, 0.7418], ["O", 0.2694, 0.2242, 0.5153], ["O", 0.0828, 0.7339, 0.0427], ["O", 0.9994, 0.7367, 0.7703], ["Y", 0.627, 0.9863, 0.2256], ["O", 0.261, 0.6905, 0.4646], ["Y", 0.3731, 0.9439, 0.795], ["Y", 0.452, 0.7316, 0.4552], ["O", 0.9208, 0.5715, 0.1409]]}, "run_times": ["r²SCAN and HSE06 on the channel's crystal in our DFT code (4 atoms): 11 s on 16 vCPUs (Intel Xeon).", "melt, quench and vibrations of the glass with PET-MAD, 6 runs (110 atoms): 780 to 2,327 s each on 4 vCPUs (AMD EPYC, Intel Xeon).", "r²SCAN relaxation of the glass in our DFT code, 6 runs (110 atoms): 88 to 298 s each on 16 vCPUs (AMD EPYC, Intel Xeon).", "levels of the glass in our DFT code, once with HSE06 and twice with dielectric-dependent PBE0, 6 runs (110 atoms): 151 to 569 s each on 16 vCPUs (AMD EPYC).", "melt and quench of the insulator on the channel with PET-MAD, 10 runs (297 atoms): 624 to 1,749 s each on 16 vCPUs (AMD EPYC, Intel Xeon).", "r²SCAN relaxation of the stack in our DFT code, 10 runs (387 atoms): 371 to 1,001 s each on 16 vCPUs (AMD EPYC, Intel Xeon)."]}